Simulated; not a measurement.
{"formula": "CuSe", "space_group": "P6_3/mmc", "property": "relaxed structure and ground state", "method": {"name": "RPBE", "program": "dft", "in_general": "The crystal is relaxed with density functional theory in a plane-wave PAW code, using RPBE, a GGA functional, with spin. DFT starts from a learned potential's guess (PET-MAD or PET-OMat) where that lies near the starting structure, and from the starting structure too where the guess goes far. A few collinear magnetic orders are tried wherever a moment survives, and the relaxation keeps the starting symmetry unless such an order lowers it. All this is at 0 K, for perfectly ordered crystals, without zero-point energy, spin–orbit coupling, a Hubbard U or long-range dispersion forces."}, "values": {"volume_Å3_per_atom": 21.37, "density_g_per_cm3": 5.54, "formation_energy_eV_per_atom": -0.091, "band_gap_eV": 0.0, "magnetic_order": "none"}, "structure": {"cell": {"a": 4.08, "c": 17.789}, "sites": [["Cu", "2c", "1/3", "2/3", 0.25], ["Cu", "4f", "1/3", "2/3", 0.6077], ["Se", "2d", "1/3", "2/3", 0.75], ["Se", "4e", 0, 0, 0.0687]], "relaxed_in": "RPBE", "starting_structure": "a calculated one from the Materials Project", "before_relaxation": {"space_group": "P6_3/mmc", "cell": {"a": 4.021, "c": 17.485}, "sites": [["Cu", "2c", "1/3", "2/3", 0.25], ["Cu", "4f", "1/3", "2/3", 0.6077], ["Se", "2d", "1/3", "2/3", 0.75], ["Se", "4e", 0, 0, 0.0695]]}}, "notes_on_the_results": {"notes": ["Relaxed CuSe: space group P6_3/mmc, 12 atoms in the primitive cell, 21.37 Å³ per atom, 5.54 g/cm³", "Neighbours: Cu1 has 3 Se at 2.36 Å [CuSe₃ trigonal plane]. Cu2 has 4 Se (3 at 2.46 and 1 at 2.53 Å) [CuSe₄ tetrahedron, angles 106 to 112°]. Se1 has 5 Cu (3 at 2.36 and 2 at 2.53 Å). Se2 has 1 Se at 2.45 Å and 3 Cu at 2.46 Å. The shortest Cu–Cu distance is 3.46 Å.", "Formation energy: −0.091 eV per atom, from fcc Cu (space group Fm-3m) and trigonal Se (space group P3_121).", "Magnetism: no moments. No lower state came from starting with parallel spins.", "Band gap (RPBE): none, so it is a metal. The density of states at the Fermi level, averaged over about 0.1 eV, is 0.33 per eV per atom."]}, "run_times": {"this_calculation": ["RPBE single point, 5 runs (12 atoms): from 5 s (162 k-points, light settings) to 58 s (162 k-points, spin-polarised, light settings) on 4 vCPUs, summing to 2.5 min.", "RPBE relaxation (12 atoms, 300 k-points, 6 steps): 1.9 min on 4 vCPUs (Intel Xeon).", "RPBE single point with band energies (12 atoms, 300 k-points, bands at 96 k-points): 45 s on 4 vCPUs (Intel Xeon).", "Together these used 20 vCPU-minutes."]}}